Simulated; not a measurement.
{"material": "amorphous W₇₇Cu₂₃", "nominal_atomic_percent": {"Cu": 23.0, "W": 77.0}, "how_its_cells_were_made": "The learned potential PET-MAD-S 1.6 cooled 6 melts of about 100 atoms (starting temperature 2700 to 3000 K) at 21 to 190 K/ps, with its pressure corrected to DFT's, to 45% of their starting temperature, and then to 300 K in a few ps. VASP, in r²SCAN at one k-point, without spin, then relaxed each glass's atoms and volume at 0 K. So fast a quench leaves more disorder than a real glass has, and the composition may really crystallise or unmix.", "cell": "Number 3 of 6. One cell's values scatter about the glass's.", "atoms_in_the_cell": {"Cu": 22, "W": 75}, "structure": {"method": "A learned potential's quench, relaxed in r²SCAN by VASP.", "cubic_cell_side_angstrom": 11.414, "positions_angstrom": {"Cu": [[4.61, 8.08, 8.47], [10.08, 7.68, 4.4], [11.39, 0.53, 10.99], [3.12, 1.48, 3.09], [10.06, 1.19, 4.69], [6.91, 7.38, 8.38], [10.03, 2.39, 11.25], [4.59, 3.21, 3.79], [2.24, 10.39, 4.0], [3.73, 3.79, 1.5], [6.25, 3.62, 2.25], [10.78, 3.32, 3.28], [1.05, 8.35, 4.45], [8.33, 8.8, 10.62], [10.17, 1.75, 8.94], [2.5, 6.33, 1.92], [0.9, 1.37, 3.88], [9.09, 5.9, 3.13], [3.84, 3.06, 10.35], [5.55, 0.27, 7.48], [4.51, 5.76, 0.53], [11.16, 7.64, 2.26]], "W": [[8.48, 11.26, 2.76], [6.96, 6.04, 1.56], [7.83, 0.66, 8.45], [6.14, 3.91, 11.12], [0.14, 2.18, 6.78], [4.18, 10.65, 2.46], [2.63, 0.85, 10.58], [5.75, 2.98, 8.42], [9.89, 7.21, 8.85], [1.62, 11.34, 1.6], [4.17, 8.46, 4.15], [1.42, 11.27, 6.13], [6.01, 9.29, 6.43], [11.07, 10.3, 3.4], [2.98, 6.4, 7.54], [6.23, 9.89, 9.43], [4.78, 5.76, 3.33], [4.01, 10.07, 11.31], [3.56, 10.34, 8.62], [8.72, 9.59, 5.02], [4.34, 4.39, 6.05], [10.54, 9.73, 0.85], [7.48, 0.34, 5.5], [1.24, 4.36, 6.1], [2.14, 4.88, 11.08], [9.36, 6.78, 0.51], [8.19, 2.57, 3.68], [8.17, 8.61, 1.99], [0.44, 7.35, 11.08], [5.96, 1.07, 3.22], [3.08, 7.43, 10.62], [7.47, 1.69, 0.95], [6.97, 4.72, 4.7], [10.44, 1.14, 1.95], [10.13, 4.47, 7.95], [8.73, 0.02, 10.85], [7.18, 4.91, 7.42], [10.45, 9.77, 9.5], [2.75, 6.39, 4.84], [10.92, 9.17, 6.6], [0.86, 0.1, 8.59], [6.41, 9.88, 3.67], [9.69, 4.51, 5.38], [8.75, 4.06, 1.29], [0.02, 5.08, 1.51], [0.95, 5.7, 8.88], [0.32, 5.79, 3.96], [2.84, 8.86, 6.37], [1.32, 8.47, 8.47], [2.04, 8.84, 1.83], [4.9, 5.5, 9.23], [3.3, 1.39, 7.99], [8.61, 2.57, 6.72], [8.63, 6.99, 6.46], [1.02, 2.79, 9.68], [10.57, 4.73, 10.56], [2.84, 3.86, 8.16], [8.34, 9.49, 7.84], [4.55, 1.46, 0.98], [8.1, 3.02, 9.7], [1.18, 2.64, 1.06], [5.7, 0.96, 10.13], [6.49, 10.38, 0.77], [9.96, 0.09, 6.97], [0.19, 6.71, 6.49], [2.8, 2.2, 5.58], [2.14, 4.03, 3.47], [6.02, 7.62, 10.9], [5.02, 8.03, 1.79], [5.34, 6.77, 6.19], [5.89, 2.32, 5.85], [6.97, 7.38, 4.16], [4.38, 11.31, 5.24], [1.48, 9.85, 10.73], [7.91, 5.65, 10.05]]}}, "density": {"method": "The volume that VASP's r²SCAN gave after the learned potential's quench.", "known_error": "Against 31 measured amorphous metals it was 3% high on average, and its root-mean-square error in a change was 9%.", "g_per_cm3": 17.0}, "resistivity": {"method": "Calculated by the Kubo–Greenwood formula, in r²SCAN without spin, by our plane-wave PAW DFT code, at 500 eV on a shifted 3×3×3 mesh. The formula's delta function is broadened to a half-width of 0.1 eV at 1/e of its height. The conductivity is averaged over the axes. The structure is VASP's relaxed one, with no thermal motion, so the temperature enters only by the Fermi function. Spin–orbit coupling, localisation beyond the cell, and a real sample's impurities, voids and surfaces are left out.", "known_error": "It narrowly missed our bar on 93 measured amorphous metals with under 40% of Mn, Fe and Co. It was about 10% low on average, and the root-mean-square error of the logarithm was 26% (32% among films), against 53% for one constant. By a split made afterwards, the 71 that are based on transition metals give 21% against 28%, with 83% of clearly different pairs in the right order, where our bar is 85%. All ten that measure over 300 µΩ cm came out at 0.4 to 0.7 of that. Only one of the 93 held nitrogen, and none was a boride or phosphide of an early transition metal.", "cautions": ["Some of these results are doubtful; see the notes after them."], "at_300_k_microohm_cm": 138.0, "at_other_broadenings_microohm_cm": {"0.05 eV": 141.0, "0.2 eV": 139.0, "0.4 eV": 137.0}, "notes_on_the_results": {"cautions": ["In this cell, Bragg reflections are stronger than in most of our glasses, and such partial order can lower the resistivity.", "Among the checked alloys that were calculated at 100 to 200 µΩ cm, one constant did as well as this method (22%), so a small difference from another such alloy may not be real."]}}, "density_of_states": {"method": "Our sums over the same levels, in r²SCAN without spin, by our plane-wave PAW DFT code, each broadened by exp(−x²/s²) with s = 0.15 eV, and counting both spins.", "known_error": "It wasn't checked against measurements. A measured Sommerfeld coefficient is larger than the bare one, by the electrons' coupling to vibrations and spins.", "at_the_fermi_level_per_ev_and_atom": 0.62}, "run_times": ["r²SCAN ground state and Kubo–Greenwood sums in our DFT code (97 atoms): 261 s on 16 vCPUs (AMD EPYC)."]}